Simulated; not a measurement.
{"formula": "BaSrMgS3", "space_group": "Pnma", "property": "electric field gradients and quadrupole couplings", "method": {"name": "r²SCAN+rVV10", "program": "dft", "known_error": "In our tests on 74 crystals, 83 quadrupole couplings of various elements lay typically 10% from the measured ones, and within 25% four times in five, though small ones can be far off."}, "notes": ["The gradients are for atoms at rest. Vzz is the tensor's principal value of largest size. A coupling is the size of eQVzz/h, for the isotope's tabulated quadrupole moment Q (Stone, IAEA, INDC(NDS)-0833, 2021). A site's number counts its element's sites in the structure's order.", "The remaining notes are on the crystal's structure and ground state.", "The gap in r²SCAN+rVV10 is typically 20 to 30% too narrow, by our tests."], "caution": "Some of these results are doubtful; see the notes after them.", "values": {"sites": {"Ba": {"Vzz_1e21_V_per_m2": -5.99, "asymmetry": 0.09, "isotope": "137Ba", "quadrupole_coupling_size_MHz": 34.2, "highest_NQR_line_MHz": 17.1}, "Sr": {"Vzz_1e21_V_per_m2": -3.07, "asymmetry": 0.95, "isotope": "87Sr", "quadrupole_coupling_size_MHz": 22.6, "highest_NQR_line_MHz": 3.47}, "Mg": {"Vzz_1e21_V_per_m2": 0.47, "asymmetry": 0.09, "Vzz_axis": "at 83° to its shortest bond (to S)", "isotope": "25Mg", "quadrupole_coupling_size_MHz": 2.26, "highest_NQR_line_MHz": 0.677}, "S1": {"Vzz_1e21_V_per_m2": -3.73, "asymmetry": 0.96, "isotope": "33S", "quadrupole_coupling_size_MHz": 6.26, "highest_NQR_line_MHz": 3.58}, "S2": {"Vzz_1e21_V_per_m2": 2.81, "asymmetry": 0.3, "isotope": "33S", "quadrupole_coupling_size_MHz": 4.72, "highest_NQR_line_MHz": 2.4}, "S3": {"Vzz_1e21_V_per_m2": 1.98, "asymmetry": 0.16, "isotope": "33S", "quadrupole_coupling_size_MHz": 3.32, "highest_NQR_line_MHz": 1.67}}}, "structure": {"cell": {"a": 8.748, "b": 4.291, "c": 16.432}, "sites": [["Ba", "4c", 0.0827, 0.25, 0.2098], ["Sr", "4c", 0.2334, 0.25, 0.9541], ["Mg", "4c", 0.1175, 0.25, 0.6259], ["S", "4c", 0.0128, 0.25, 0.4049], ["S", "4c", 0.179, 0.25, 0.7725], ["S", "4c", 0.3689, 0.25, 0.5639]], "relaxed_in": "r²SCAN+rVV10", "starting_structure": "a calculated one from the Open Quantum Materials Database"}, "ground_state": {"method": "r²SCAN+rVV10", "program": "dft", "energy_above_hull_meV_per_atom": 43, "magnetic_order": "none"}, "notes_on_the_results": {"notes": ["Among the atoms of Mg, Vzz lies along 2 different directions.", "Where the asymmetry is near 1, Vzz's sign and axis say little."]}, "run_times": {"this_property": ["r²SCAN+rVV10 single point with electric field gradients (24 atoms, 72 k-points): 14 s on 16 vCPUs (AMD EPYC)."]}}